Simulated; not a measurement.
{"formula": "Ca5Pt2Ag2", "space_group": "Cmce", "property": "plasma frequency and Fermi velocity", "method": {"name": "r²SCAN", "program": "The DFT code and BoltzTraP2 26.3.1", "known_error": "In our tests on 28 metals, its plasma frequencies missed the measured ones by 13% in the median and were mostly too high, most of all in the magnets Fe and FeSn, at 1.7 and 2.6 times the measured."}, "notes": ["BoltzTraP2 interpolated the bands from 620 irreducible k-points. The sums over the Fermi surface are at 300 K, without spin–orbit coupling. The plasma frequency is Drude's, unscreened. All electrons are taken to have one mean free path λ, which isn't calculated. Correlations that make electrons heavier are left out."], "structure": {"cell": {"a": 15.499, "b": 7.736, "c": 7.769}, "sites": [["Ca", "4a", 0, 0, 0], ["Ca", "16g", 0.1273, 0.1725, 0.3297], ["Pt", "8f", 0, 0.1253, 0.6264], ["Ag", "8d", 0.2103, 0, 0]], "relaxed_in": "r²SCAN", "starting_structure": "a calculated one from the Alexandria database"}, "values": {"plasma_frequency_eV": 3.06, "rms_fermi_velocity_1e5_m_per_s": 4.2, "resistivity_times_mean_free_path_1e-16_ohm_m2": 24.6, "lowest_plasma_frequency_eV": 2.83, "highest_plasma_frequency_eV": 3.22, "resistivity_times_mean_free_path_along_best_axis_1e-16_ohm_m2": 21.5, "resistivity_times_mean_free_path_along_worst_axis_1e-16_ohm_m2": 28.1}, "ground_state": {"method": "r²SCAN", "program": "dft", "energy_above_hull_meV_per_atom": 37, "magnetic_order": "none"}, "notes_on_the_results": {"notes": ["The plasma frequency is 3.22 eV along c, 3.11 along a and 2.83 along b, with a root mean square of 3.06. On their own k-mesh, these sums have 0.52 states per eV and atom at the Fermi level.", "The resistivity times λ is 21.5 × 10⁻¹⁶ Ω m² along c, 25.1 along a and 28.1 along b, with a harmonic mean of 24.6."]}, "run_times": {"this_property": ["r²SCAN single point with band energies, 7 runs (18 atoms, 90 k-points): from 25 s (bands at 36 k-points) to 1.7 min (bands at 320 k-points) on 16 vCPUs, summing to 7.8 min.", "BoltzTraP2, band interpolation and Boltzmann transport, 4 runs (18 atoms): from 2 s (7 bands, 36 irreducible k-points) to 5 s (8 bands, 620 irreducible k-points) on 4 vCPUs (AMD EPYC), summing to 11 s.", "Together these used 2.1 vCPU-hours."]}}